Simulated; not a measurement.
{"film": "amorphous In–Zn oxide (In:Zn = 5:1)", "defect": "an added water molecule", "series": "Water molecules in amorphous In–Zn oxide (In:Zn = 5:1), from site to site", "method": "Plane-wave PAW DFT in our DFT code, at the one k-point (¼, ¼, ¼) and at the film's own fixed lattice. r²SCAN found the structures, with the middle of a smooth cutoff at 330 eV in the searches and then at 540 eV. HSE06, DD-PBE0 and HISS are single points at those structures, at 510 eV. DD-PBE0 has 1/ε∞ = 0.244 of exact exchange, by the film's calculated ε∞, and HISS is a double range-separated hybrid. An even number of electrons was relaxed without spin, and then tested for a lower magnetic state in r²SCAN, but not in the hybrids. \"HSE06, relaxed\" is no single point, but has each structure converged again in HSE06. At each charge DFT relaxed starting structures about the site. Where a first round of those gave a form of the wanted sort, with an even number of electrons, a learned potential proposed more. The lowest form of that sort was taken, which needn't be the lowest in the cell. Where hops were searched, it then settled, step by step, into any lower minimum that it reaches with its charge kept, either over less than 0.2 eV or, if that minimum is no hop away, by a way no higher than its lowest hop. The film wasn't annealed about it. Only the neutral molecule was searched, whole or split into two hydroxyls. For those, each H in turn was also tried on every O within 6 Å of the chosen one, so they needn't be neighbours. The first starts lay within about 3.5 Å of the chosen O, and were followed wherever they relaxed to. No dispersion correction was added, which would lower a molecule's energy in the film. Its turning and rattling are treated as harmonic vibrations, which is crude in a wide void. A formation energy counts from the free molecule at rest. The edges are from a 2×2×2 mesh through Γ. Electrons that spread over more than a quarter of the atoms are the band's, and give no value. Atoms' charges and spins, lengths and harmonic wavenumbers are r²SCAN's, the last with all but the defect's own atoms held. A free energy adds the ideal gases, those atoms' modes and an O₂'s spin states, less the chosen O's three modes for each O of the film that those atoms include or replace, and no other change in the film's vibrations or edges. To see whether the glass itself had relaxed, each of r²SCAN's forms was undone and relaxed, which can miss a gain. A form one hop away wasn't, and may include one. It's the end of a hop that was recorded, and others may end lower. In, Ga and Zn count as bonded to O, F or N within 2.65, 2.35 and 2.5 Å, and to Cl within 0.35 more. Two anions are bonded within 2.1 Å, or 2.3 with Cl. A metal's count of O leaves out an added O₂. Its bond to O is broken or made if it passes that length by 0.15 Å on both sides. Coordinates are in Å from the middle of the defect's anions, or from the O that has most of a lone hole, as are a form's distances to the chosen site and to other forms. The film's change leaves out any atom that is added or taken out, with its bonds.", "film's_making": "The film is modelled by 7 cubic, periodic and stoichiometric cells of 174 atoms, with no surface and no hydrogen of their own. A learned potential cooled each from a melt, at 30 K/ps from 1,900 to 700 K, at no pressure. Most compositions were cooled more slowly, but those like this one then tend to crystallise. 1 more of this film's cells was dropped for beginning to crystallise. r²SCAN relaxed the cells to zero pressure, though a cube keeps a shear stress of about 1 GPa, and aged them: it put a vacancy (neutral, and +2) or a proton at each O, or a hydride beside each metal atom, relaxed, undid that and relaxed again, and kept any form that was over 0.04 eV lower with no O–O or metal–metal bond. A wider search can still find lower ones. A sputtered or ALD film isn't made so, and its structure may differ.", "known_errors": "At 30 sites of ten such defects in three compositions, r²SCAN's search was repeated with up to twice the starts and other random shakes. Of their 55 forms, 51 kept their energy within 0.05 eV. The other four differed by 0.3 to 0.5 eV (20 to 35% of r²SCAN's mean gap), two each way, so a search can miss a lower form. In cells four times as large, relaxed again in r²SCAN at the lower cutoff and with no new search, 55 formation energies moved by 0.13 eV, and 39 levels by 0.12 (root mean squares; both about 9% of that gap). Those of charged added O, of two holes and of two trapped electrons moved by up to 0.5. At the same structures, 16 r²SCAN levels differed in VASP by 0.04 eV, and 47 formation energies by 0.08 (root mean squares; 3 and 6% of that gap).", "lab_check": "No energy or level of this defect in an amorphous film was compared with a measurement, so those and their trends with composition are unchecked. In crystals, the enthalpies of making Zn(OH)₂, GaOOH and In(OH)₃ from their metals' oxides and water vapour were compared with measured ones, at 298 K and with r²SCAN's harmonic modes. HSE06's were 20% off (0.14 eV for each H₂O; a root mean square), within our bar of 0.2 eV, DD-PBE0's 19%, HISS's 18% and r²SCAN's 6%. HSE06's changes between metals were off by 97% of the measured changes (0.2 eV), which misses our bar of 50%, mostly as it binds GaOOH's water too weakly. The other hybrids' were about as far off, and r²SCAN's by 25%.", "cell": {"atoms": "In60 Zn12 O102", "side_Å": 13.31, "film's_density_g/cm³": 6.63}, "site": "cell 2, site 143, an O that was chosen beside its cell's widest void", "cell's_gap_eV": {"r²SCAN": 0.89, "HSE06": 1.91, "DD-PBE0": 2.54, "HISS": 2.81, "HSE06, relaxed": 1.98}, "charges": [{"charge": "0", "starting_structures": "173", "it_is": "two hydroxyls", "its_anions": [{"atom": "O", "its_metals_(and_how_many_O_each_has)": "In at 2.17 Å (5 O), In at 2.30 Å (6 O), In at 2.34 Å (5 O)", "Bader_charge_e": -1.31}, {"atom": "O", "its_metals_(and_how_many_O_each_has)": "In at 2.17 Å (5 O), In at 2.32 Å (5 O), In at 2.58 Å (6 O)", "Bader_charge_e": -1.27}], "hydrogen": [{"nearest_O_Å": 0.972, "next_O_Å": 2.35, "between_those_O_Å": 3.31, "nearest_O's_metals": "In at 2.17 Å (5 O), In at 2.32 Å (5 O), In at 2.58 Å (6 O)", "other_H_Å": 5.825, "Bader_charge_e": 0.59}, {"nearest_O_Å": 1.009, "next_O_Å": 1.56, "between_those_O_Å": 2.56, "nearest_O's_metals": "In at 2.17 Å (5 O), In at 2.30 Å (6 O), In at 2.34 Å (5 O)", "other_H_Å": 5.825, "Bader_charge_e": 0.62}], "from_the_chosen_site_Å": 1.04, "film's_change": {"furthest_move": "O by 1.36 Å", "move_over_0.5_Å": "10 O and 3 In", "bonds_broken": "7 In–O", "bonds_made": "5 In–O"}, "atoms_within_3.5_Å_xyz": "O -0.83 0.43 0.37; In 1.13 -0.47 0.49; In -0.41 1.27 -1.51; O 1.72 0.80 -1.30; H -0.82 -1.35 -1.97; O 0.96 0.56 2.54; O -0.96 -0.56 -2.54; O 1.73 -1.89 -1.10; O 0.64 -2.10 1.82; In -2.98 -0.17 0.78; In -0.70 -1.00 3.06; O 3.14 -0.67 1.07", "its_own_atoms'_wavenumbers_cm⁻¹": [3641, 2840, 1249, 1072, 933, 650, 452, 380, 368, 352, 278, 210], "formation_energy_eV": {"r²SCAN": -1.12, "HSE06": -0.95, "DD-PBE0": -0.95, "HISS": -1.26, "HSE06, relaxed": -0.95}, "to_add_for_a_free_energy_eV": {"against": "0.01 bar of H₂O"}, "lowest_form_of_the_other_sort": {"it_is": "a whole molecule", "its_anions": [{"atom": "O", "its_metals_(and_how_many_O_each_has)": "In at 2.32 Å (6 O)", "Bader_charge_e": -1.27}], "hydrogen": [{"nearest_O_Å": 0.971, "next_O_Å": 2.39, "between_those_O_Å": 3.29, "nearest_O's_metals": "In at 2.32 Å (6 O)", "other_H_Å": 1.636, "Bader_charge_e": 0.6}, {"nearest_O_Å": 1.03, "next_O_Å": 1.5, "between_those_O_Å": 2.53, "nearest_O's_metals": "In at 2.32 Å (6 O)", "other_H_Å": 1.636, "Bader_charge_e": 0.64}], "from_the_chosen_site_Å": 3.47, "film's_change": {"furthest_move": "O by 0.23 Å"}, "its_own_atoms'_wavenumbers_cm⁻¹": [3646, 2478, 1635, 1069, 762, 572, 326, 216, 162], "formation_energy_eV": {"r²SCAN": -0.95, "HSE06": -0.64, "DD-PBE0": -0.65, "HISS": -0.73, "HSE06, relaxed": -0.63}, "to_add_for_a_free_energy_eV": {"against": "0.01 bar of H₂O", "100 °C": 0.81}}}], "two_hydroxyls_over_the_whole_molecule_eV": {"r²SCAN": -0.18, "HSE06": -0.31, "DD-PBE0": -0.3, "HISS": -0.53, "HSE06, relaxed": -0.32}, "note_on_the_runs": "A run of rough relaxations has up to four, with the time of all and the steps of the longest.", "run_times": ["rough r²SCAN relaxations of a search, in our DFT code, 47 runs (174 to 177 atoms): 177 to 1,970 s each on 4 vCPUs (AMD EPYC, Intel Xeon).", "relaxations with a learned potential, and not DFT (177 atoms): 8 s on one shared H100.", "r²SCAN relaxation and single point, in our DFT code, 4 runs (174 to 177 atoms): 211 to 277 s each on 8 vCPUs (AMD EPYC).", "single points in HSE06, DD-PBE0, HISS, with the search for lower states, in our DFT code, 2 runs (177 atoms): 42 to 52 s each on one H100.", "HSE06 relaxation and single point, in our DFT code, 2 runs (177 atoms): 24 to 25 s each on one H100.", "r²SCAN force constants by finite differences, in our DFT code, 3 runs (174 to 177 atoms): 363 to 887 s each on 8 vCPUs (AMD EPYC).", "the molecule H₂O in each method, with its modes, in our DFT code (3 atoms): 172 s on 8 vCPUs (AMD EPYC).", "rough r²SCAN relaxations of a search, in our DFT code (174 atoms): 39 s on 8 vCPUs (AMD EPYC).", "single points in HSE06, DD-PBE0, HISS, with the search for lower states, in our DFT code (174 atoms): 1,539 s on 16 vCPUs (Intel Xeon).", "HSE06 relaxation and single point, in our DFT code (174 atoms): 1,966 s on 16 vCPUs (Intel Xeon).", "single points in r²SCAN, HSE06, DD-PBE0, HISS, with the search for lower states, in our DFT code (174 atoms): 3,506 s on 32 vCPUs (AMD EPYC).", "single points in HSE06, with the search for lower states, in our DFT code (174 atoms): 49 s on one H100."]}